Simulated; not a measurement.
{"formula": "Cs2KMoF6", "space_group": "Fm-3m", "property": "surface energy and band edges", "of": {"face": "(1 1 1)", "termination": "half a plane of K, with Cs at 1.33 Å beneath it as cut"}, "method": {"name": "r²SCAN+U (U = 2.7 eV on Mo) on a slab, with HSE06 for the band edges that are marked so", "program": "dft", "known_error": "Magnets with a gap are untested, and on ten faces of other crystals ionisation energies were on average 0.8 eV too low in r²SCAN and 0.4 eV off in HSE06, and up to 1.7 and 1.1 too low. No slab in those tests had a U."}, "notes": ["The slab was started in the crystal's magnetic order, and no other was tried at the face.", "The band edges are the crystal's own, and leave out the face's states in the gap.", "The moments are sizes, for each element's outermost atoms, however deep those lie. Each is within a sphere whose radius is about 0.4 of its atom's shortest bond, so a change in that bond at the face changes the value by that alone.", "The cut leaves half of one plane on each side, and a face that ends in a whole plane can have very different values.", "The cut breaks 16.3 Cs–F (3.27 Å) and 8.2 K–F (2.54 Å) bonds per nm², for the two new faces together.", "With a U, the d or f electrons at a face may have several states, and no other was sought.", "The slab is bare and stoichiometric. A learned potential (PET-OMat) chose its cut and starting positions, from which r²SCAN+U relaxed it, with its middle held. A reconstruction may have been missed.", "The remaining notes are on the crystal's structure and ground state.", "The gap in r²SCAN+U may be too narrow, but a U on Mo or W can also open a gap in a crystal that is really a metal.", "r²SCAN+U can choose the wrong magnetic order, or give one to a crystal that really has none."], "caution": "The crystal's structure or ground state is in some doubt; see the notes after the results.", "structure": {"cell": {"a": 9.219}, "sites": [["Cs", "8c", 0.25, 0.25, 0.25], ["K", "4a", 0, 0, 0], ["Mo", "4b", 0.5, 0.5, 0.5], ["F", "24e", 0.2758, 0, 0]], "relaxed_in": "r²SCAN+U (U = 2.7 eV on Mo)", "starting_structure": "a calculated one from the Materials Project", "slab": {"atoms": 60, "thickness_A": 16.0, "surface_cell": {"a": 6.52, "b": 11.29, "gamma": 90.0}}}, "values": {"surface_energy_J_per_m2": 0.38, "ionisation_energy_eV": 3.4, "electron_affinity_eV": -1.1, "ionisation_energy_hse06_eV": 3.1, "electron_affinity_hse06_eV": -1.3, "filled_surface_states_above_valence_top_eV": 0.14, "tensile_surface_stress_averaged_over_directions_N_per_m": 0.3, "outer_atoms_move_out_from_slab_middle_A": {"K": -0.09}, "moment_within_spheres_of_topmost_atoms_μB": {"Mo": 1.71}, "their_moment_within_spheres_in_the_crystal_μB": {"Mo": 1.74}}, "ground_state": {"method": "r²SCAN+U", "program": "dft", "energy_above_hull_meV_per_atom": 0, "magnetic_order": "ferromagnetic", "kind_of_order_is_decided_in_this_method": false}, "notes_on_the_results": {"notes": ["The slab's lowest empty level lies 1.3 eV below the crystal's conduction band. It isn't counted as a state of the face, since it is bound by under 0.7 eV, if at all, and so probably spreads into the vacuum.", "The remaining notes are on the crystal's structure and ground state.", "The magnetic order is undecided, since the lowest states are too close to rank with confidence.", "The gap depends on the order: in r²SCAN+U and on the same k-points, another state, with opposed spins and no net moment, has a gap that is 0.09 eV wider."]}, "run_times": {"this_property": ["The learned potential PET-OMat, first guess at the structure, which DFT may not use (10 atoms): 7 s on 4 vCPUs (Intel Xeon).", "The learned potential PET-OMat, screening and relaxations of candidate slabs, 3 runs (at most 96 atoms): from 77 s (1 face) to 3.0 min (7 faces) on 16 vCPUs (AMD EPYC), summing to 5.6 min.", "r²SCAN+U relaxation in a fixed cell (40 atoms, 6 k-points, spin-polarised, cell with vacuum, 6 steps): 5 s on one H100 GPU.", "r²SCAN+U relaxation in a fixed cell, 4 runs (spin-polarised, cell with vacuum): from 31 s (30 atoms, 9 k-points, 5 steps) to 90 s (60 atoms, 6 k-points, 5 steps) on 16 vCPUs (Intel Xeon), summing to 3.9 min.", "r²SCAN+U relaxation in a fixed cell (40 atoms, 6 k-points, spin-polarised, cell with vacuum, 5 steps): 2.4 min on 4 vCPUs (Intel Xeon 6975P-C).", "r²SCAN+U single point, 8 runs (spin-polarised): from 15 s (10 atoms, 96 k-points) to 3.2 min (30 atoms, 16 k-points, cell with vacuum) on 4 vCPUs, summing to 13 min.", "r²SCAN+U single point, 4 runs (spin-polarised, cell with vacuum): from 44 s (40 atoms, 4 k-points) to 82 s (60 atoms, 8 k-points) on 16 vCPUs (Intel Xeon), summing to 4.4 min.", "r²SCAN+U single point with band energies, 3 runs (spin-polarised, cell with vacuum): from 1.8 min (50 atoms, 16 k-points, bands at 16 k-points) to 3.7 min (60 atoms, 8 k-points, bands at 14 k-points) on 16 vCPUs (Intel Xeon), summing to 8.6 min.", "r²SCAN+U single point with band energies, 2 runs (10 atoms, bands at 1 k-point, spin-polarised): 10 s (3×3×3 k-mesh) and 13 s (4×4×4 k-mesh) on 4 vCPUs (Intel Xeon).", "HSE06 single point with band energies (10 atoms, 3×3×3 k-mesh, bands at 2 k-points, spin-polarised): 13 s on 16 vCPUs (Intel Xeon).", "PBEsol+U single point (10 atoms, 16 k-points, spin-polarised): 5 s on 4 vCPUs (AMD EPYC).", "HSE06 single point (10 atoms, 3×3×3 k-mesh, spin-polarised): 18 s on 16 vCPUs (AMD EPYC).", "HSE06 single point, 3 runs (4 k-points, spin-polarised, cell with vacuum): from 76 s (30 atoms) to 3.1 min (40 atoms) on 16 vCPUs (Intel Xeon), summing to 6.2 min.", "Together these used 8.8 vCPU-hours and 5 s of an H100.", "These runs were for 3 cuts of its faces together."]}}